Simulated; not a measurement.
{"material": "amorphous In₀.₆Si₀.₄O₁.₄₆N₀.₁₆ on 4H-SiC", "family": "amorphous insulators on GaN and silicon carbide", "design": {"channel": "4H-SiC", "host": "In", "guest": "Si", "share": 0.4, "nitrogen": 0.1}, "what": "one periodic stack of amorphous In₀.₆Si₀.₄O₁.₄₆N₀.₁₆ and 4H-SiC(0001), with two interfaces", "formula": "In26C120H24N8O73Si137", "method": "Quenched from the melt with the learned potential PET-MAD, and partly relaxed in r²SCAN with the channel's inner planes held. The barriers use this stack's line-up, HSE06 edges for the channel, and dielectric-dependent PBE0 edges for the vibrating glass. The channel is two mirrored halves, whose backs are capped with hydrogen and face each other across a gap.", "check_against_measurements": {"summary": "Barriers for holes were compared with 18 photoemission values from three groups, mostly of simple oxides on GaN. A change of insulator within one group's values was 0.63 eV off, against 1.03 eV for predicting no change, but among the metal oxides alone it was hardly better than predicting no change. Barriers for electrons failed the same check (1.6 eV off, no better than no change), and oxynitrides, the interface's own dipole and the other properties are unchecked.", "properties": {"barrier for holes": {"bar": "missed, with an error in a change of 0.63 eV, where 0.5 was allowed and predicting no change gives 1.03", "least_change_taken_as_resolved": "0.65 eV"}}, "failed": {"barrier for electrons": "an error in a change of 1.63 eV, against a bar of 0.50 and 1.60 for predicting no change"}}, "caveats": ["By our own rule, a cell is partly crystallised if its cations' strongest Bragg peak is over half a perfect crystal's. Glassy ones have 0.15 to 0.4 of it, and some lie between.", "The hybrid's gaps of these glasses can miss those of real films by about 2 eV either way. Silica's is 9.9 eV against a measured 8.9 (Afanas'ev and Stesmans, 2000), and MgO's barriers on GaN are 2.3 eV for holes and 0.1 for electrons, against a measured 1.2 and 2.8 (Supardan and colleagues, 2019)."], "caution": "Some of these results are doubtful; see the notes after them.", "quench_ps": 13.8, "partly_crystallised": false, "strongest_bragg_peak_of_the_cations": 0.211, "barriers_ev": {"electrons": -1.35, "holes": 2.019}, "r2scan_gap_at_one_k_point_ev": 1.426, "largest_force_left_ev_angstrom": 0.087, "structure_from_learned_potential": {"lattice_angstrom": [[9.228, 5.328, 0.0], [-9.228, 5.328, 0.0], [0.0, 0.0, 45.878]], "sites_fractional": [["Si", 0.0011, 0.5024, 0.5958], ["Si", 0.1636, 0.8351, 0.5991], ["Si", 0.9915, 0.995, 0.5961], ["Si", 0.1667, 0.3343, 0.5943], ["Si", 0.3297, 0.6635, 0.5978], ["Si", 0.328, 0.1663, 0.5977], ["Si", 0.5001, 0.4989, 0.5971], ["Si", 0.6607, 0.8267, 0.5976], ["Si", 0.495, 0.9992, 0.5993], ["Si", 0.6675, 0.3342, 0.5975], ["Si", 0.8334, 0.6657, 0.5963], ["Si", 0.8386, 0.1741, 0.5974], ["C", 0.1661, 0.67, 0.5839], ["C", 0.3296, 0.0008, 0.5844], ["C", 0.1617, 0.1642, 0.5834], ["C", 0.3346, 0.4996, 0.583], ["C", 0.497, 0.8323, 0.5842], ["C", 0.4983, 0.3315, 0.5841], ["C", 0.666, 0.6643, 0.5832], ["C", 0.8273, 0.9999, 0.5841], ["C", 0.6667, 0.1668, 0.5849], ["C", 0.8333, 0.4994, 0.5831], ["C", 0.9989, 0.8327, 0.5831], ["C", 0.002, 0.3368, 0.5817], ["Si", 0.1669, 0.668, 0.5427], ["Si", 0.3326, 0.9999, 0.5431], ["Si", 0.1658, 0.1658, 0.5422], ["Si", 0.334, 0.5005, 0.5421], ["Si", 0.4995, 0.8334, 0.5431], ["Si", 0.4997, 0.3327, 0.5427], ["Si", 0.6663, 0.6662, 0.5423], ["Si", 0.8316, 0.9999, 0.5427], ["Si", 0.6665, 0.1663, 0.5432], ["Si", 0.8332, 0.4997, 0.5422], ["Si", 0.0002, 0.8331, 0.5424], ["Si", 0.0001, 0.334, 0.5415], ["C", 0.1667, 0.5, 0.5288], ["C", 0.3333, 0.8333, 0.5288], ["C", 0.1667, 1.0, 0.5288], ["C", 0.3333, 0.3333, 0.5288], ["C", 0.5, 0.6667, 0.5288], ["C", 0.5, 0.1667, 0.5288], ["C", 0.6667, 0.5, 0.5288], ["C", 0.8333, 0.8333, 0.5288], ["C", 0.6667, 1.0, 0.5288], ["C", 0.8333, 0.3333, 0.5288], ["C", 0.0, 0.6667, 0.5288], ["C", 0.0, 0.1667, 0.5288], ["Si", 0.1667, 0.5, 0.4876], ["Si", 0.3333, 0.8333, 0.4876], ["Si", 0.1667, 1.0, 0.4876], ["Si", 0.3333, 0.3333, 0.4876], ["Si", 0.5, 0.6667, 0.4876], ["Si", 0.5, 0.1667, 0.4876], ["Si", 0.6667, 0.5, 0.4876], ["Si", 0.8333, 0.8333, 0.4876], ["Si", 0.6667, 1.0, 0.4876], ["Si", 0.8333, 0.3333, 0.4876], ["Si", 0.0, 0.6667, 0.4876], ["Si", 0.0, 0.1667, 0.4876], ["C", 0.1667, 0.6667, 0.4738], ["C", 0.3333, 0.0, 0.4738], ["C", 0.1667, 0.1667, 0.4738], ["C", 0.3333, 0.5, 0.4738], ["C", 0.5, 0.8333, 0.4738], ["C", 0.5, 0.3333, 0.4738], ["C", 0.6667, 0.6667, 0.4738], ["C", 0.8333, 0.0, 0.4738], ["C", 0.6667, 0.1667, 0.4738], ["C", 0.8333, 0.5, 0.4738], ["C", 0.0, 0.8333, 0.4738], ["C", 0.0, 0.3333, 0.4738], ["Si", 0.1667, 0.6667, 0.4327], ["Si", 0.3333, 0.0, 0.4327], ["Si", 0.1667, 0.1667, 0.4327], ["Si", 0.3333, 0.5, 0.4327], ["Si", 0.5, 0.8333, 0.4327], ["Si", 0.5, 0.3333, 0.4327], ["Si", 0.6667, 0.6667, 0.4327], ["Si", 0.8333, 0.0, 0.4327], ["Si", 0.6667, 0.1667, 0.4327], ["Si", 0.8333, 0.5, 0.4327], ["Si", 0.0, 0.8333, 0.4327], ["Si", 0.0, 0.3333, 0.4327], ["C", 1.0, 0.5, 0.4191], ["C", 0.1667, 0.8333, 0.4191], ["C", 0.0, 0.0, 0.4191], ["C", 0.1667, 0.3333, 0.4191], ["C", 0.3333, 0.6667, 0.4191], ["C", 0.3333, 0.1667, 0.4191], ["C", 0.5, 0.5, 0.4191], ["C", 0.6667, 0.8333, 0.4191], ["C", 0.5, 1.0, 0.4191], ["C", 0.6667, 0.3333, 0.4191], ["C", 0.8333, 0.6667, 0.4191], ["C", 0.8333, 0.1667, 0.4191], ["Si", 1.0, 0.5, 0.3778], ["Si", 0.1667, 0.8333, 0.3778], ["Si", 0.0, 0.0, 0.3778], ["Si", 0.1667, 0.3333, 0.3778], ["Si", 0.3333, 0.6667, 0.3778], ["Si", 0.3333, 0.1667, 0.3778], ["Si", 0.5, 0.5, 0.3778], ["Si", 0.6667, 0.8333, 0.3778], ["Si", 0.5, 1.0, 0.3778], ["Si", 0.6667, 0.3333, 0.3778], ["Si", 0.8333, 0.6667, 0.3778], ["Si", 0.8333, 0.1667, 0.3778], ["C", 0.1667, 0.6667, 0.3641], ["C", 0.3333, 0.0, 0.3641], ["C", 0.1667, 0.1667, 0.3641], ["C", 0.3333, 0.5, 0.3641], ["C", 0.5, 0.8333, 0.3641], ["C", 0.5, 0.3333, 0.3641], ["C", 0.6667, 0.6667, 0.3641], ["C", 0.8333, 0.0, 0.3641], ["C", 0.6667, 0.1667, 0.3641], ["C", 0.8333, 0.5, 0.3641], ["C", 0.0, 0.8333, 0.3641], ["C", 0.0, 0.3333, 0.3641], ["H", 0.1667, 0.6667, 0.3407], ["H", 0.3333, 0.0, 0.3407], ["H", 0.1667, 0.1667, 0.3407], ["H", 0.3333, 0.5, 0.3407], ["H", 0.5, 0.8333, 0.3407], ["H", 0.5, 0.3333, 0.3407], ["H", 0.6667, 0.6667, 0.3407], ["H", 0.8333, 0.0, 0.3407], ["H", 0.6667, 0.1667, 0.3407], ["H", 0.8333, 0.5, 0.3407], ["H", 0.0, 0.8333, 0.3407], ["H", 0.0, 0.3333, 0.3407], ["Si", 0.0031, 0.5002, 0.9999], ["Si", 0.1753, 0.8416, 0.9988], ["Si", 0.0088, 0.0095, 0.9984], ["Si", 0.1712, 0.3406, 0.9997], ["Si", 0.3396, 0.6793, 0.0004], ["Si", 0.3425, 0.1787, 0.9993], ["Si", 0.5037, 0.5093, 0.9995], ["Si", 0.6705, 0.8376, 0.9996], ["Si", 0.5019, 0.0047, 0.9991], ["Si", 0.6698, 0.3401, 0.0006], ["Si", 0.8381, 0.6693, 0.0011], ["Si", 0.8348, 0.1694, 0.0002], ["C", 0.1694, 0.6716, 0.0134], ["C", 0.3387, 0.0084, 0.0132], ["C", 0.1736, 0.1744, 0.0131], ["C", 0.3367, 0.5089, 0.0131], ["C", 0.5054, 0.8416, 0.0138], ["C", 0.5045, 0.3425, 0.0138], ["C", 0.6709, 0.6712, 0.0139], ["C", 0.8387, 0.0043, 0.0132], ["C", 0.6676, 0.1703, 0.0131], ["C", 0.8379, 0.5029, 0.0142], ["C", 0.0064, 0.84, 0.0128], ["C", 0.0025, 0.335, 0.0139], ["Si", 0.1668, 0.6675, 0.0546], ["Si", 0.3341, 0.0014, 0.0545], ["Si", 0.1676, 0.1677, 0.0544], ["Si", 0.3338, 0.5016, 0.0546], ["Si", 0.501, 0.835, 0.0548], ["Si", 0.5005, 0.3349, 0.0548], ["Si", 0.6673, 0.6673, 0.0548], ["Si", 0.8346, 0.0005, 0.0544], ["Si", 0.6664, 0.1667, 0.0546], ["Si", 0.8341, 0.5004, 0.055], ["Si", 0.0014, 0.8349, 0.0543], ["Si", 0.0004, 0.3334, 0.0548], ["C", 0.1667, 0.5, 0.0685], ["C", 0.3333, 0.8333, 0.0685], ["C", 0.1667, 1.0, 0.0685], ["C", 0.3333, 0.3333, 0.0685], ["C", 0.5, 0.6667, 0.0685], ["C", 0.5, 0.1667, 0.0685], ["C", 0.6667, 0.5, 0.0685], ["C", 0.8333, 0.8333, 0.0685], ["C", 0.6667, 1.0, 0.0685], ["C", 0.8333, 0.3333, 0.0685], ["C", 0.0, 0.6667, 0.0685], ["C", 0.0, 0.1667, 0.0685], ["Si", 0.1667, 0.5, 0.1098], ["Si", 0.3333, 0.8333, 0.1098], ["Si", 0.1667, 1.0, 0.1098], ["Si", 0.3333, 0.3333, 0.1098], ["Si", 0.5, 0.6667, 0.1098], ["Si", 0.5, 0.1667, 0.1098], ["Si", 0.6667, 0.5, 0.1098], ["Si", 0.8333, 0.8333, 0.1098], ["Si", 0.6667, 1.0, 0.1098], ["Si", 0.8333, 0.3333, 0.1098], ["Si", 0.0, 0.6667, 0.1098], ["Si", 0.0, 0.1667, 0.1098], ["C", 0.1667, 0.6667, 0.1235], ["C", 0.3333, 0.0, 0.1235], ["C", 0.1667, 0.1667, 0.1235], ["C", 0.3333, 0.5, 0.1235], ["C", 0.5, 0.8333, 0.1235], ["C", 0.5, 0.3333, 0.1235], ["C", 0.6667, 0.6667, 0.1235], ["C", 0.8333, 0.0, 0.1235], ["C", 0.6667, 0.1667, 0.1235], ["C", 0.8333, 0.5, 0.1235], ["C", 0.0, 0.8333, 0.1235], ["C", 0.0, 0.3333, 0.1235], ["Si", 0.1667, 0.6667, 0.1647], ["Si", 0.3333, 0.0, 0.1647], ["Si", 0.1667, 0.1667, 0.1647], ["Si", 0.3333, 0.5, 0.1647], ["Si", 0.5, 0.8333, 0.1647], ["Si", 0.5, 0.3333, 0.1647], ["Si", 0.6667, 0.6667, 0.1647], ["Si", 0.8333, 0.0, 0.1647], ["Si", 0.6667, 0.1667, 0.1647], ["Si", 0.8333, 0.5, 0.1647], ["Si", 0.0, 0.8333, 0.1647], ["Si", 0.0, 0.3333, 0.1647], ["C", 1.0, 0.5, 0.1782], ["C", 0.1667, 0.8333, 0.1782], ["C", 0.0, 0.0, 0.1782], ["C", 0.1667, 0.3333, 0.1782], ["C", 0.3333, 0.6667, 0.1782], ["C", 0.3333, 0.1667, 0.1782], ["C", 0.5, 0.5, 0.1782], ["C", 0.6667, 0.8333, 0.1782], ["C", 0.5, 1.0, 0.1782], ["C", 0.6667, 0.3333, 0.1782], ["C", 0.8333, 0.6667, 0.1782], ["C", 0.8333, 0.1667, 0.1782], ["Si", 1.0, 0.5, 0.2195], ["Si", 0.1667, 0.8333, 0.2195], ["Si", 0.0, 0.0, 0.2195], ["Si", 0.1667, 0.3333, 0.2195], ["Si", 0.3333, 0.6667, 0.2195], ["Si", 0.3333, 0.1667, 0.2195], ["Si", 0.5, 0.5, 0.2195], ["Si", 0.6667, 0.8333, 0.2195], ["Si", 0.5, 1.0, 0.2195], ["Si", 0.6667, 0.3333, 0.2195], ["Si", 0.8333, 0.6667, 0.2195], ["Si", 0.8333, 0.1667, 0.2195], ["C", 0.1667, 0.6667, 0.2333], ["C", 0.3333, 0.0, 0.2333], ["C", 0.1667, 0.1667, 0.2333], ["C", 0.3333, 0.5, 0.2333], ["C", 0.5, 0.8333, 0.2333], ["C", 0.5, 0.3333, 0.2333], ["C", 0.6667, 0.6667, 0.2333], ["C", 0.8333, 0.0, 0.2333], ["C", 0.6667, 0.1667, 0.2333], ["C", 0.8333, 0.5, 0.2333], ["C", 0.0, 0.8333, 0.2333], ["C", 0.0, 0.3333, 0.2333], ["H", 0.1667, 0.6667, 0.2566], ["H", 0.3333, 0.0, 0.2566], ["H", 0.1667, 0.1667, 0.2566], ["H", 0.3333, 0.5, 0.2566], ["H", 0.5, 0.8333, 0.2566], ["H", 0.5, 0.3333, 0.2566], ["H", 0.6667, 0.6667, 0.2566], ["H", 0.8333, 0.0, 0.2566], ["H", 0.6667, 0.1667, 0.2566], ["H", 0.8333, 0.5, 0.2566], ["H", 0.0, 0.8333, 0.2566], ["H", 0.0, 0.3333, 0.2566], ["O", 0.7567, 0.5999, 0.863], ["O", 0.0096, 0.494, 0.632], ["Si", 0.6944, 0.0651, 0.688], ["O", 0.4011, 0.2405, 0.7665], ["N", 0.7831, 0.5056, 0.6852], ["Si", 0.3961, 0.0913, 0.7771], ["In", 0.773, 0.7035, 0.8192], ["O", 0.8741, 0.9813, 0.9099], ["O", 0.5208, 0.4884, 0.735], ["O", 0.2504, 0.1811, 0.8191], ["In", 0.6664, 0.1846, 0.9374], ["N", 0.8605, 0.8193, 0.6839], ["O", 0.3314, 0.9685, 0.914], ["N", 0.8336, 0.3188, 0.8536], ["In", 0.6746, 0.6401, 0.6629], ["Si", 0.2353, 0.3317, 0.8905], ["In", 0.2495, 0.8315, 0.8771], ["In", 0.4429, 0.2573, 0.7211], ["O", 0.8255, 0.1695, 0.9646], ["O", 0.5048, 0.292, 0.6762], ["O", 0.1618, 0.3418, 0.631], ["O", 0.4976, 0.861, 0.9171], ["O", 0.7093, 0.2175, 0.6786], ["O", 0.8204, 0.2784, 0.787], ["O", 0.2267, 0.9616, 0.7752], ["O", 0.4574, 0.1192, 0.8103], ["In", 0.1995, 0.0361, 0.9366], ["O", 0.622, 0.315, 0.9081], ["Si", 0.7878, 0.174, 0.8746], ["O", 0.3137, 0.5594, 0.7336], ["O", 0.726, 0.9767, 0.7712], ["O", 0.1514, 0.7204, 0.6942], ["Si", 0.9092, 0.9717, 0.6633], ["O", 0.4825, 0.6041, 0.6862], ["In", 0.986, 0.6984, 0.6667], ["O", 0.9644, 0.9731, 0.6308], ["Si", 0.1475, 0.1084, 0.7066], ["O", 0.359, 0.1959, 0.9632], ["O", 0.645, 0.7946, 0.6328], ["Si", 0.8019, 0.4709, 0.7226], ["O", 0.8422, 0.5951, 0.7467], ["In", 0.5301, 0.4584, 0.7805], ["O", 0.2675, 0.2854, 0.704], ["Si", 0.8401, 0.9416, 0.8763], ["In", 0.9925, 0.1891, 0.9356], ["In", 0.22, 0.8558, 0.7335], ["O", 0.1399, 0.6542, 0.754], ["O", 0.6525, 0.3221, 0.7323], ["O", 0.122, 0.3747, 0.9075], ["N", 0.2618, 0.0342, 0.7042], ["O", 0.0377, 0.6734, 0.8688], ["Si", 0.363, 0.1387, 0.8364], ["O", 0.8838, 0.2168, 0.6321], ["O", 0.8927, 0.9402, 0.8115], ["Si", 0.593, 0.81, 0.7719], ["Si", 0.5396, 0.8749, 0.8825], ["O", 0.9661, 0.723, 0.8069], ["O", 0.3534, 0.7074, 0.9644], ["O", 0.5955, 0.7623, 0.736], ["O", 0.3456, 0.4562, 0.7999], ["In", 0.0875, 0.9416, 0.8097], ["O", 0.1722, 0.3476, 0.964], ["O", 0.6924, 0.4785, 0.8075], ["O", 0.3907, 0.448, 0.9075], ["O", 0.834, 0.6601, 0.6318], ["In", 0.5115, 0.3765, 0.9354], ["Si", 0.9131, 0.7104, 0.8773], ["In", 0.1198, 0.5273, 0.7139], ["In", 0.0594, 0.4459, 0.8502], ["O", 0.241, 0.9764, 0.8465], ["O", 0.4943, 0.515, 0.9639], ["O", 0.3102, 0.1694, 0.6333], ["O", 0.9093, 0.4042, 0.7271], ["O", 0.4424, 0.7919, 0.781], ["O", 0.7808, 0.0104, 0.6672], ["Si", 0.3533, 0.8516, 0.9389], ["In", 0.6754, 0.3763, 0.8615], ["O", 0.2234, 0.6942, 0.9188], ["O", 0.0735, 0.3865, 0.6789], ["O", 0.8422, 0.6634, 0.9654], ["O", 0.7807, 0.087, 0.7186], ["N", 0.0163, 0.0198, 0.9606], ["O", 0.6162, 0.0491, 0.8732], ["In", 0.288, 0.5334, 0.9359], ["O", 0.3194, 0.6438, 0.6327], ["N", 0.4851, 0.9934, 0.6358], ["O", 0.0979, 0.5516, 0.8111], ["O", 0.4772, 0.0478, 0.7528], ["In", 0.3385, 0.019, 0.6613], ["O", 0.6656, 0.8309, 0.9646], ["Si", 0.6735, 0.3409, 0.6679], ["O", 0.0429, 0.0448, 0.7347], ["In", 0.3302, 0.3478, 0.6604], ["O", 0.6261, 0.6945, 0.7884], ["O", 0.0027, 0.4886, 0.9645], ["O", 0.8743, 0.0929, 0.8595], ["In", 0.4778, 0.8092, 0.6556], ["O", 0.6814, 0.3493, 0.6328], ["O", 0.4573, 0.2665, 0.8578], ["In", 0.9162, 0.5272, 0.7853], ["Si", 0.0259, 0.36, 0.6462], ["O", 0.4931, 0.9994, 0.962], ["O", 0.9145, 0.7256, 0.9125], ["O", 0.9322, 0.8658, 0.8647], ["In", 0.8265, 0.9131, 0.7251], ["O", 0.6624, 0.3401, 0.965], ["O", 0.6648, 0.8307, 0.8737], ["O", 0.1898, 0.1699, 0.9021], ["O", 0.5291, 0.9347, 0.6926], ["In", 0.8646, 0.1213, 0.8058], ["In", 0.0243, 0.6594, 0.9415], ["In", 0.2611, 0.5941, 0.7822], ["O", 0.3999, 0.7842, 0.8624], ["In", 0.8305, 0.8308, 0.9431], ["O", 0.075, 0.2751, 0.8039], ["In", 0.7094, 0.1739, 0.7509], ["Si", 0.4719, 0.5978, 0.722], ["N", 0.2141, 0.3709, 0.8552], ["Si", 0.2239, 0.3227, 0.8205], ["O", 0.1533, 0.8387, 0.6351], ["O", 0.4996, 0.4933, 0.6332], ["O", 0.0583, 0.1009, 0.6773], ["O", 0.8269, 0.2051, 0.9088], ["N", 0.1978, 0.8495, 0.9613]]}, "structure_after_r2scan": {"lattice_angstrom": [[9.228, 5.328, 0.0], [-9.228, 5.328, 0.0], [0.0, 0.0, 45.878]], "sites_fractional": [["Si", 1.0, 0.5001, 0.5959], ["Si", 0.1617, 0.8318, 0.5989], ["Si", 0.9903, 0.9922, 0.5964], ["Si", 0.1657, 0.3321, 0.5948], ["Si", 0.3279, 0.6605, 0.5976], ["Si", 0.3268, 0.1648, 0.5977], ["Si", 0.4987, 0.4966, 0.597], ["Si", 0.6595, 0.8253, 0.5976], ["Si", 0.4937, 0.9976, 0.5994], ["Si", 0.6668, 0.3321, 0.598], ["Si", 0.8322, 0.663, 0.5967], ["Si", 0.8372, 0.1716, 0.5973], ["C", 0.1648, 0.6673, 0.584], ["C", 0.3285, 0.999, 0.5846], ["C", 0.1601, 0.1622, 0.5837], ["C", 0.3331, 0.4972, 0.5831], ["C", 0.4957, 0.8306, 0.5844], ["C", 0.4979, 0.3297, 0.5843], ["C", 0.6653, 0.6629, 0.5835], ["C", 0.8267, 0.9981, 0.5843], ["C", 0.6655, 0.1649, 0.5851], ["C", 0.8322, 0.4972, 0.5834], ["C", 0.9973, 0.8303, 0.5833], ["C", 0.0013, 0.335, 0.5821], ["Si", 0.1665, 0.6674, 0.5426], ["Si", 0.3322, 0.9996, 0.5431], ["Si", 0.1654, 0.1655, 0.5423], ["Si", 0.3337, 0.4999, 0.5421], ["Si", 0.4993, 0.8332, 0.543], ["Si", 0.4998, 0.3323, 0.5428], ["Si", 0.6664, 0.6659, 0.5424], ["Si", 0.8314, 0.9996, 0.5427], ["Si", 0.6663, 0.166, 0.5432], ["Si", 0.8332, 0.4994, 0.5423], ["Si", 0.9999, 0.8326, 0.5424], ["Si", 0.0002, 0.3338, 0.5416], ["C", 0.1667, 0.5, 0.5288], ["C", 0.3333, 0.8333, 0.5288], ["C", 0.1667, 1.0, 0.5288], ["C", 0.3333, 0.3333, 0.5288], ["C", 0.5, 0.6667, 0.5288], ["C", 0.5, 0.1667, 0.5288], ["C", 0.6667, 0.5, 0.5288], ["C", 0.8333, 0.8333, 0.5288], ["C", 0.6667, 1.0, 0.5288], ["C", 0.8333, 0.3333, 0.5288], ["C", 0.0, 0.6667, 0.5288], ["C", 0.0, 0.1667, 0.5288], ["Si", 0.1667, 0.5, 0.4876], ["Si", 0.3333, 0.8333, 0.4876], ["Si", 0.1667, 1.0, 0.4876], ["Si", 0.3333, 0.3333, 0.4876], ["Si", 0.5, 0.6667, 0.4876], ["Si", 0.5, 0.1667, 0.4876], ["Si", 0.6667, 0.5, 0.4876], ["Si", 0.8333, 0.8333, 0.4876], ["Si", 0.6667, 1.0, 0.4876], ["Si", 0.8333, 0.3333, 0.4876], ["Si", 0.0, 0.6667, 0.4876], ["Si", 0.0, 0.1667, 0.4876], ["C", 0.1667, 0.6667, 0.4738], ["C", 0.3333, 0.0, 0.4738], ["C", 0.1667, 0.1667, 0.4738], ["C", 0.3333, 0.5, 0.4738], ["C", 0.5, 0.8333, 0.4738], ["C", 0.5, 0.3333, 0.4738], ["C", 0.6667, 0.6667, 0.4738], ["C", 0.8333, 0.0, 0.4738], ["C", 0.6667, 0.1667, 0.4738], ["C", 0.8333, 0.5, 0.4738], ["C", 0.0, 0.8333, 0.4738], ["C", 0.0, 0.3333, 0.4738], ["Si", 0.1667, 0.6667, 0.4327], ["Si", 0.3333, 0.0, 0.4327], ["Si", 0.1667, 0.1667, 0.4327], ["Si", 0.3333, 0.5, 0.4327], ["Si", 0.5, 0.8333, 0.4327], ["Si", 0.5, 0.3333, 0.4327], ["Si", 0.6667, 0.6667, 0.4327], ["Si", 0.8333, 0.0, 0.4327], ["Si", 0.6667, 0.1667, 0.4327], ["Si", 0.8333, 0.5, 0.4327], ["Si", 0.0, 0.8333, 0.4327], ["Si", 0.0, 0.3333, 0.4327], ["C", 1.0, 0.5, 0.4191], ["C", 0.1667, 0.8333, 0.4191], ["C", 0.0, 0.0, 0.4191], ["C", 0.1667, 0.3333, 0.4191], ["C", 0.3333, 0.6667, 0.4191], ["C", 0.3333, 0.1667, 0.4191], ["C", 0.5, 0.5, 0.4191], ["C", 0.6667, 0.8333, 0.4191], ["C", 0.5, 1.0, 0.4191], ["C", 0.6667, 0.3333, 0.4191], ["C", 0.8333, 0.6667, 0.4191], ["C", 0.8333, 0.1667, 0.4191], ["Si", 1.0, 0.5, 0.3778], ["Si", 0.1667, 0.8333, 0.3778], ["Si", 0.0, 0.0, 0.3778], ["Si", 0.1667, 0.3333, 0.3778], ["Si", 0.3333, 0.6667, 0.3778], ["Si", 0.3333, 0.1667, 0.3778], ["Si", 0.5, 0.5, 0.3778], ["Si", 0.6667, 0.8333, 0.3778], ["Si", 0.5, 1.0, 0.3778], ["Si", 0.6667, 0.3333, 0.3778], ["Si", 0.8333, 0.6667, 0.3778], ["Si", 0.8333, 0.1667, 0.3778], ["C", 0.1667, 0.6667, 0.3641], ["C", 0.3333, 0.0, 0.3641], ["C", 0.1667, 0.1667, 0.3641], ["C", 0.3333, 0.5, 0.3641], ["C", 0.5, 0.8333, 0.3641], ["C", 0.5, 0.3333, 0.3641], ["C", 0.6667, 0.6667, 0.3641], ["C", 0.8333, 0.0, 0.3641], ["C", 0.6667, 0.1667, 0.3641], ["C", 0.8333, 0.5, 0.3641], ["C", 0.0, 0.8333, 0.3641], ["C", 0.0, 0.3333, 0.3641], ["H", 0.1667, 0.6667, 0.3407], ["H", 0.3333, 0.0, 0.3407], ["H", 0.1667, 0.1667, 0.3407], ["H", 0.3333, 0.5, 0.3407], ["H", 0.5, 0.8333, 0.3407], ["H", 0.5, 0.3333, 0.3407], ["H", 0.6667, 0.6667, 0.3407], ["H", 0.8333, 0.0, 0.3407], ["H", 0.6667, 0.1667, 0.3407], ["H", 0.8333, 0.5, 0.3407], ["H", 0.0, 0.8333, 0.3407], ["H", 0.0, 0.3333, 0.3407], ["Si", 0.0007, 0.4955, 0.0006], ["Si", 0.1724, 0.8362, 0.9994], ["Si", 0.005, 0.0042, 0.9988], ["Si", 0.1682, 0.3358, 0.9998], ["Si", 0.3371, 0.6743, 0.0007], ["Si", 0.3396, 0.1741, 0.9995], ["Si", 0.5018, 0.5053, 0.9993], ["Si", 0.6681, 0.8346, 0.9999], ["Si", 0.4993, 0.9999, 0.9993], ["Si", 0.6676, 0.3357, 0.0006], ["Si", 0.8351, 0.6645, 0.0016], ["Si", 0.8336, 0.1664, 0.0004], ["C", 0.1675, 0.6674, 0.0137], ["C", 0.3364, 0.0045, 0.0131], ["C", 0.171, 0.1702, 0.0131], ["C", 0.3347, 0.5046, 0.0129], ["C", 0.5029, 0.8375, 0.0139], ["C", 0.5025, 0.3388, 0.0137], ["C", 0.6686, 0.6679, 0.0139], ["C", 0.8363, 0.0013, 0.0134], ["C", 0.6659, 0.1665, 0.013], ["C", 0.8355, 0.4988, 0.0144], ["C", 0.0037, 0.8356, 0.0129], ["C", 0.0009, 0.3312, 0.0142], ["Si", 0.1665, 0.6667, 0.0548], ["Si", 0.3338, 0.0008, 0.0545], ["Si", 0.1672, 0.167, 0.0545], ["Si", 0.3334, 0.5008, 0.0545], ["Si", 0.5006, 0.8344, 0.0549], ["Si", 0.5002, 0.3344, 0.0548], ["Si", 0.6667, 0.6666, 0.0548], ["Si", 0.8342, 0.0001, 0.0545], ["Si", 0.666, 0.166, 0.0546], ["Si", 0.8336, 0.4995, 0.0552], ["Si", 0.001, 0.8341, 0.0545], ["Si", 0.0002, 0.3327, 0.055], ["C", 0.1667, 0.5, 0.0685], ["C", 0.3333, 0.8333, 0.0685], ["C", 0.1667, 1.0, 0.0685], ["C", 0.3333, 0.3333, 0.0685], ["C", 0.5, 0.6667, 0.0685], ["C", 0.5, 0.1667, 0.0685], ["C", 0.6667, 0.5, 0.0685], ["C", 0.8333, 0.8333, 0.0685], ["C", 0.6667, 1.0, 0.0685], ["C", 0.8333, 0.3333, 0.0685], ["C", 0.0, 0.6667, 0.0685], ["C", 0.0, 0.1667, 0.0685], ["Si", 0.1667, 0.5, 0.1098], ["Si", 0.3333, 0.8333, 0.1098], ["Si", 0.1667, 1.0, 0.1098], ["Si", 0.3333, 0.3333, 0.1098], ["Si", 0.5, 0.6667, 0.1098], ["Si", 0.5, 0.1667, 0.1098], ["Si", 0.6667, 0.5, 0.1098], ["Si", 0.8333, 0.8333, 0.1098], ["Si", 0.6667, 1.0, 0.1098], ["Si", 0.8333, 0.3333, 0.1098], ["Si", 0.0, 0.6667, 0.1098], ["Si", 0.0, 0.1667, 0.1098], ["C", 0.1667, 0.6667, 0.1235], ["C", 0.3333, 0.0, 0.1235], ["C", 0.1667, 0.1667, 0.1235], ["C", 0.3333, 0.5, 0.1235], ["C", 0.5, 0.8333, 0.1235], ["C", 0.5, 0.3333, 0.1235], ["C", 0.6667, 0.6667, 0.1235], ["C", 0.8333, 0.0, 0.1235], ["C", 0.6667, 0.1667, 0.1235], ["C", 0.8333, 0.5, 0.1235], ["C", 0.0, 0.8333, 0.1235], ["C", 0.0, 0.3333, 0.1235], ["Si", 0.1667, 0.6667, 0.1647], ["Si", 0.3333, 0.0, 0.1647], ["Si", 0.1667, 0.1667, 0.1647], ["Si", 0.3333, 0.5, 0.1647], ["Si", 0.5, 0.8333, 0.1647], ["Si", 0.5, 0.3333, 0.1647], ["Si", 0.6667, 0.6667, 0.1647], ["Si", 0.8333, 0.0, 0.1647], ["Si", 0.6667, 0.1667, 0.1647], ["Si", 0.8333, 0.5, 0.1647], ["Si", 0.0, 0.8333, 0.1647], ["Si", 0.0, 0.3333, 0.1647], ["C", 1.0, 0.5, 0.1782], ["C", 0.1667, 0.8333, 0.1782], ["C", 0.0, 0.0, 0.1782], ["C", 0.1667, 0.3333, 0.1782], ["C", 0.3333, 0.6667, 0.1782], ["C", 0.3333, 0.1667, 0.1782], ["C", 0.5, 0.5, 0.1782], ["C", 0.6667, 0.8333, 0.1782], ["C", 0.5, 1.0, 0.1782], ["C", 0.6667, 0.3333, 0.1782], ["C", 0.8333, 0.6667, 0.1782], ["C", 0.8333, 0.1667, 0.1782], ["Si", 1.0, 0.5, 0.2195], ["Si", 0.1667, 0.8333, 0.2195], ["Si", 0.0, 0.0, 0.2195], ["Si", 0.1667, 0.3333, 0.2195], ["Si", 0.3333, 0.6667, 0.2195], ["Si", 0.3333, 0.1667, 0.2195], ["Si", 0.5, 0.5, 0.2195], ["Si", 0.6667, 0.8333, 0.2195], ["Si", 0.5, 1.0, 0.2195], ["Si", 0.6667, 0.3333, 0.2195], ["Si", 0.8333, 0.6667, 0.2195], ["Si", 0.8333, 0.1667, 0.2195], ["C", 0.1667, 0.6667, 0.2333], ["C", 0.3333, 0.0, 0.2333], ["C", 0.1667, 0.1667, 0.2333], ["C", 0.3333, 0.5, 0.2333], ["C", 0.5, 0.8333, 0.2333], ["C", 0.5, 0.3333, 0.2333], ["C", 0.6667, 0.6667, 0.2333], ["C", 0.8333, 0.0, 0.2333], ["C", 0.6667, 0.1667, 0.2333], ["C", 0.8333, 0.5, 0.2333], ["C", 0.0, 0.8333, 0.2333], ["C", 0.0, 0.3333, 0.2333], ["H", 0.1667, 0.6667, 0.2566], ["H", 0.3333, 0.0, 0.2566], ["H", 0.1667, 0.1667, 0.2566], ["H", 0.3333, 0.5, 0.2566], ["H", 0.5, 0.8333, 0.2566], ["H", 0.5, 0.3333, 0.2566], ["H", 0.6667, 0.6667, 0.2566], ["H", 0.8333, 0.0, 0.2566], ["H", 0.6667, 0.1667, 0.2566], ["H", 0.8333, 0.5, 0.2566], ["H", 0.0, 0.8333, 0.2566], ["H", 0.0, 0.3333, 0.2566], ["O", 0.7452, 0.5721, 0.8646], ["O", 0.0081, 0.4913, 0.6327], ["Si", 0.6945, 0.0528, 0.6881], ["O", 0.4027, 0.2163, 0.7668], ["N", 0.7925, 0.4864, 0.6875], ["Si", 0.3873, 0.0638, 0.7778], ["In", 0.7645, 0.6751, 0.8214], ["O", 0.8677, 0.9576, 0.9094], ["O", 0.5176, 0.4636, 0.7361], ["O", 0.2418, 0.155, 0.8199], ["In", 0.6654, 0.1752, 0.9381], ["N", 0.8502, 0.8069, 0.6845], ["O", 0.324, 0.9544, 0.9143], ["N", 0.8272, 0.298, 0.8547], ["In", 0.6692, 0.6408, 0.6615], ["Si", 0.2249, 0.3169, 0.8906], ["In", 0.2395, 0.8089, 0.8788], ["In", 0.4427, 0.2408, 0.7212], ["O", 0.8262, 0.1657, 0.9647], ["O", 0.5071, 0.2897, 0.6768], ["O", 0.1605, 0.3389, 0.6317], ["O", 0.4888, 0.8444, 0.917], ["O", 0.6992, 0.1996, 0.6786], ["O", 0.7991, 0.2379, 0.7899], ["O", 0.2174, 0.9384, 0.7751], ["O", 0.4451, 0.0881, 0.8112], ["In", 0.1934, 0.0227, 0.9376], ["O", 0.6202, 0.3037, 0.9084], ["Si", 0.7777, 0.1483, 0.8742], ["O", 0.3085, 0.5318, 0.7353], ["O", 0.7267, 0.9458, 0.7701], ["O", 0.1506, 0.7043, 0.6937], ["Si", 0.9081, 0.961, 0.6637], ["O", 0.4726, 0.5735, 0.6872], ["In", 0.9817, 0.6697, 0.6656], ["O", 0.9617, 0.9648, 0.6311], ["Si", 0.1464, 0.0934, 0.7074], ["O", 0.3529, 0.1877, 0.9632], ["O", 0.6405, 0.7935, 0.6331], ["Si", 0.8008, 0.4442, 0.7246], ["O", 0.8242, 0.5569, 0.7506], ["In", 0.5248, 0.4319, 0.7817], ["O", 0.265, 0.2698, 0.7049], ["Si", 0.8286, 0.9144, 0.8763], ["In", 0.9884, 0.174, 0.9354], ["In", 0.2306, 0.8443, 0.7324], ["O", 0.1531, 0.6482, 0.7533], ["O", 0.6499, 0.2902, 0.7319], ["O", 0.1142, 0.3669, 0.9065], ["N", 0.2638, 0.0225, 0.7046], ["O", 0.0274, 0.6447, 0.8694], ["Si", 0.3504, 0.1089, 0.8371], ["O", 0.8811, 0.2134, 0.6322], ["O", 0.8852, 0.9099, 0.8119], ["Si", 0.5905, 0.7801, 0.7724], ["Si", 0.5287, 0.8516, 0.8824], ["O", 0.9551, 0.6893, 0.809], ["O", 0.3485, 0.6991, 0.9644], ["O", 0.5879, 0.7338, 0.7366], ["O", 0.3401, 0.4315, 0.8005], ["In", 0.078, 0.9091, 0.8095], ["O", 0.1667, 0.3387, 0.9638], ["O", 0.6794, 0.4451, 0.8106], ["O", 0.3804, 0.4307, 0.9076], ["O", 0.8314, 0.6532, 0.6324], ["In", 0.5094, 0.3668, 0.936], ["Si", 0.9033, 0.6836, 0.8781], ["In", 0.1186, 0.5128, 0.715], ["In", 0.0526, 0.4313, 0.853], ["O", 0.2274, 0.9463, 0.8469], ["O", 0.4921, 0.5091, 0.9635], ["O", 0.3093, 0.168, 0.6336], ["O", 0.914, 0.3863, 0.7319], ["O", 0.4448, 0.766, 0.7839], ["O", 0.7871, 0.0094, 0.6669], ["Si", 0.3486, 0.8402, 0.9398], ["In", 0.6633, 0.3482, 0.8615], ["O", 0.2157, 0.6806, 0.9196], ["O", 0.0619, 0.3741, 0.6796], ["O", 0.8368, 0.654, 0.9659], ["O", 0.7796, 0.074, 0.7189], ["N", 0.0093, 0.0084, 0.9608], ["O", 0.6061, 0.0241, 0.8718], ["In", 0.282, 0.5216, 0.9363], ["O", 0.3157, 0.6393, 0.6327], ["N", 0.4816, 0.9909, 0.6362], ["O", 0.0842, 0.5149, 0.8107], ["O", 0.4662, 0.0139, 0.754], ["In", 0.3286, 0.0125, 0.6601], ["O", 0.6623, 0.8291, 0.9649], ["Si", 0.6739, 0.331, 0.6685], ["O", 0.0387, 0.0255, 0.7348], ["In", 0.333, 0.345, 0.6615], ["O", 0.625, 0.6654, 0.7888], ["O", 0.999, 0.4798, 0.9652], ["O", 0.8625, 0.0648, 0.8588], ["In", 0.4697, 0.8065, 0.6548], ["O", 0.6825, 0.345, 0.6335], ["O", 0.4447, 0.2324, 0.8593], ["In", 0.8958, 0.4878, 0.7884], ["Si", 0.0229, 0.3542, 0.6463], ["O", 0.4883, 0.9898, 0.962], ["O", 0.9093, 0.708, 0.9128], ["O", 0.9184, 0.8362, 0.8643], ["In", 0.8206, 0.8985, 0.7257], ["O", 0.6586, 0.3315, 0.9651], ["O", 0.6528, 0.8052, 0.874], ["O", 0.1712, 0.1556, 0.9039], ["O", 0.5328, 0.916, 0.6934], ["In", 0.862, 0.0924, 0.8067], ["In", 0.0189, 0.649, 0.9427], ["In", 0.2557, 0.5737, 0.7828], ["O", 0.3865, 0.7577, 0.863], ["In", 0.8224, 0.8178, 0.944], ["O", 0.0706, 0.2427, 0.8013], ["In", 0.6983, 0.1414, 0.7525], ["Si", 0.465, 0.5697, 0.7229], ["N", 0.2003, 0.3459, 0.8547], ["Si", 0.2145, 0.2965, 0.8201], ["O", 0.1494, 0.8301, 0.6352], ["O", 0.4982, 0.4903, 0.6332], ["O", 0.0592, 0.0842, 0.6778], ["O", 0.8149, 0.1747, 0.9086], ["N", 0.1932, 0.8397, 0.9617]]}, "definitions": "The barrier for holes is the channel's valence edge less the insulator's, and that for electrons is the insulator's conduction edge less the channel's. By our own rule, the glass's valence edge passes over one filled level for every 20 anions, which in oxides usually puts it 0.2 to 0.7 eV under the highest, and with nitrogen can put it further. Its conduction edge passes over up to as many empty levels that are spread over fewer than ten atoms.", "notes_on_the_results": {"known_limit": "Against 12 measured cases on GaN and SiC, ten of this method's conduction edges were within about 0.8 eV, as often high as low. MgO's was about 3 eV too low, and that of an oxide of Al and Ti 1.5 eV too high. So a change in the barrier for electrons between insulators was no better than predicting none. "}, "run_times": ["r²SCAN and HSE06 on the channel's crystal (8 atoms): 8 s on 16 vCPUs (Intel Xeon).", "melt, quench and vibrations of the glass with PET-MAD, 6 runs (118 atoms): 2,722 to 3,165 s each on 4 vCPUs (AMD EPYC).", "r²SCAN relaxation of the glass in the DFT code, 6 runs (118 atoms): 154 to 590 s each on 16 vCPUs (AMD EPYC, Intel Xeon).", "levels of the glass in the DFT code, once with HSE06 and twice with dielectric-dependent PBE0, 6 runs (118 atoms): 252 to 727 s each on 16 vCPUs (AMD EPYC).", "melt and quench of the insulator on the channel with PET-MAD, 10 runs (292 atoms): 660 to 3,371 s each on 16 vCPUs (AMD EPYC, Intel Xeon).", "r²SCAN relaxation of the stack in the DFT code, 10 runs (388 atoms): 188 to 518 s each on 16 vCPUs (AMD EPYC, Intel Xeon)."]}